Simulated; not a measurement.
{"series": "Wet etching of GeH₂(GeH₃)–H, with 3 further water molecules", "what_changes": "the etchant", "about": "These values are gathered from the members' own records, and the series may have further members that aren't given here. A pair of members is compared in the methods that have both. The methods disagree on it if two put it in opposite orders, each by more than any stated margin, and it's otherwise too close to tell if one is within that margin. Signs are counted likewise. A percentage is null where the mean size is within the margin. Agreement between methods doesn't show that they're right.", "quantities": [{"quantity": "the free-energy barrier at 25 °C, in kJ/mol, as the largest rise from the separate reactants, their complex or an intermediate", "methods_and_checks": ["Each cluster is a free molecule, whose name gives the bond that breaks after a dash, or as atoms 1 and 2 of its SMILES, and one step's rate isn't a film's etch rate. The functionals' values are def2-TZVPD single points by PySCF 2.15.1, in SMD water unless another continuum is named, on B3LYP-D4's structures, which a learned potential proposed, and with B3LYP-D4's vibrations. Any CCSD(T) is Psi4 1.11's DLPNO, with MP2's correction to the basis limit and ωB97M-V's solvation. The separate reactants are the cluster alone, and the etchant with its waters, each at 1 mol/L but for water, which is pure. Every method's barrier is along the path whose top is the lowest found by ωB97M-V, though it may start from a minimum beside that path, and every method's highest free energy is on that same path, which needn't be the lowest by the other methods. These calculations missed their check against measurements. ωB97M-V's barriers are 13 kJ/mol (17%) off on average for molecules in water, and order 49 of 53 clearly different pairs rightly, but its differences are about as far off as the measured ones are large. Against films' etch rates it's 27 kJ/mol (30%) off for Si, Ge and their compounds, and 44 (54%) too low for metals' oxides. It orders only 24 of 35 clear pairs of films rightly, and wrongly makes nitride faster than silica in dilute HF, and Ge slower than Si in H₂O₂.", {"for": ["OH⁻", "H₃O⁺ (hydrolysis)", "water, helped by H₃PO₄", "water, helped by NH₃", "OH⁻ with N(CH₃)₄⁺"], "about": "Water's own path also runs in such a bath, so a barrier above water's doesn't mean that this etchant slows the step."}, {"for": ["HF with H₃O⁺", "F⁻ with NH₄⁺", "HF₂⁻ with NH₄⁺", "OH⁻ with N(CH₃)₄⁺", "H₂O₂ with HF, as an oxidant", "H₂O₂ with F⁻, as an oxidant", "H₂O₂ with NH₃, as an oxidant", "H₂O₂ with HCl, as an oxidant", "peracetic acid with HF, as an oxidant", "H₂SO₅, as an oxidant"], "about": "The etchant's parts start together, and the cost of bringing them together from a dilute bath is left out."}, {"for": ["H₂O₂, as an oxidant", "HO₂⁻, as an oxidant", "peracetic acid, as an oxidant", "H₂O₂ with HF, as an oxidant", "H₂O₂ with F⁻, as an oxidant", "H₂O₂ with NH₃, as an oxidant", "H₂O₂ with HCl, as an oxidant", "peracetic acid with HF, as an oxidant", "H₂SO₅, as an oxidant"], "about": "In our oxidations by peroxides, ωB97M-V is on average 14 kJ/mol (about 12% of the barrier) above CCSD(T) at 100 highest saddles whose O–O is over 1.7 Å, by up to 49, but on average level with it at 292 shorter ones. So a barrier with a long O–O is probably too high, and its choice between two mechanisms with unlike O–O lengths is unreliable."}, {"for": ["H₂O₂, as an oxidant", "HO₂⁻, as an oxidant", "peracetic acid, as an oxidant", "H₂O₂ with HF, as an oxidant", "H₂O₂ with F⁻, as an oxidant", "H₂O₂ with NH₃, as an oxidant", "H₂O₂ with HCl, as an oxidant", "peracetic acid with HF, as an oxidant", "H₂SO₅, as an oxidant", "ClO⁻, as an oxidant"], "about": "The products' complex is the lowest oxidised form that was found, which may lie further steps beyond the last saddle."}, {"for": ["ClO⁻, as an oxidant"], "about": "The search sought only the transfer of the oxidant's O, and not of its Cl, which may be much faster."}], "members": [{"member": "water", "note": "Direct.", "ωB97M-V": 189.3, "PBE0-D3(BJ)": 177.7, "r²SCAN-D4": 167.7, "LC-ωPBE-D3(BJ)": 189.8, "ωB97M-V in C-PCM": 200.4}, {"member": "OH⁻", "note": "Direct. Its record lists a doubt.", "ωB97M-V": 124.3, "PBE0-D3(BJ)": 130.5, "r²SCAN-D4": 126.9, "LC-ωPBE-D3(BJ)": 132.3, "CCSD(T)": 138.6, "ωB97M-V in C-PCM": 121.9}, {"member": "H₃O⁺ (hydrolysis)", "note": "Direct.", "ωB97M-V": 144.1, "PBE0-D3(BJ)": 140.2, "r²SCAN-D4": 132.7, "LC-ωPBE-D3(BJ)": 149.3, "ωB97M-V in C-PCM": 151.0}, {"member": "HF", "note": "Direct.", "ωB97M-V": 145.2, "PBE0-D3(BJ)": 140.4, "r²SCAN-D4": 128.8, "LC-ωPBE-D3(BJ)": 147.2, "CCSD(T)": 167.3, "ωB97M-V in C-PCM": 154.5}, {"member": "F⁻", "note": "Direct.", "ωB97M-V": 175.7, "PBE0-D3(BJ)": 166.9, "r²SCAN-D4": 157.3, "LC-ωPBE-D3(BJ)": 180.3, "CCSD(T)": 191.7, "ωB97M-V in C-PCM": 174.5}, {"member": "HF₂⁻", "note": "Direct.", "ωB97M-V": 142.1, "PBE0-D3(BJ)": 137.4, "r²SCAN-D4": 126.2, "LC-ωPBE-D3(BJ)": 148.3, "ωB97M-V in C-PCM": 142.0}, {"member": "HF with H₃O⁺", "note": "Direct. Its zero leaves out the coming together of HF and H₃O⁺ from a dilute bath, whose free energy is +21 kJ/mol by ωB97M-V at 1 mol/L, from three waters round each.", "ωB97M-V": 134.5, "PBE0-D3(BJ)": 130.0, "r²SCAN-D4": 121.7, "LC-ωPBE-D3(BJ)": 137.9, "ωB97M-V in C-PCM": 146.6}, {"member": "F⁻ with NH₄⁺", "note": "Direct. Its zero leaves out the coming together of F⁻ and NH₄⁺ from a dilute bath, whose free energy is −6 kJ/mol by ωB97M-V at 1 mol/L, from three waters round each.", "ωB97M-V": 158.4, "PBE0-D3(BJ)": 150.7, "r²SCAN-D4": 142.5, "LC-ωPBE-D3(BJ)": 166.3, "ωB97M-V in C-PCM": 159.2}, {"member": "HF₂⁻ with NH₄⁺", "note": "Direct. Its zero leaves out the coming together of HF₂⁻ and NH₄⁺ from a dilute bath, whose free energy is +11 kJ/mol by ωB97M-V at 1 mol/L, from three waters round each.", "ωB97M-V": 127.0, "PBE0-D3(BJ)": 123.6, "r²SCAN-D4": 114.5, "LC-ωPBE-D3(BJ)": 131.0, "ωB97M-V in C-PCM": 135.2}, {"member": "water, helped by H₃PO₄", "note": "Direct.", "ωB97M-V": 155.5, "PBE0-D3(BJ)": 146.7, "r²SCAN-D4": 139.6, "LC-ωPBE-D3(BJ)": 155.0, "ωB97M-V in C-PCM": 170.5}, {"member": "water, helped by NH₃", "note": "Direct.", "ωB97M-V": 149.9, "PBE0-D3(BJ)": 138.4, "r²SCAN-D4": 131.1, "LC-ωPBE-D3(BJ)": 147.4, "ωB97M-V in C-PCM": 159.4}, {"member": "OH⁻ with N(CH₃)₄⁺", "note": "Direct. Its zero leaves out the coming together of C₄H₁₂N⁺ and OH⁻ from a dilute bath, whose free energy is +6 kJ/mol by ωB97M-V at 1 mol/L, from three waters round each. Its record lists a doubt.", "ωB97M-V": 111.0, "PBE0-D3(BJ)": 113.5, "r²SCAN-D4": 117.2, "LC-ωPBE-D3(BJ)": 114.5, "ωB97M-V in C-PCM": 118.4}, {"member": "NH₂O⁻", "note": "Associative.", "ωB97M-V": 127.9, "PBE0-D3(BJ)": 129.4, "r²SCAN-D4": 127.5, "LC-ωPBE-D3(BJ)": 135.5, "ωB97M-V in C-PCM": 133.6}, {"member": "H₂O₂, as an oxidant", "note": "Oxidation in one step. Its record lists a doubt.", "ωB97M-V": 168.2, "PBE0-D3(BJ)": 131.0, "r²SCAN-D4": 92.3, "LC-ωPBE-D3(BJ)": 191.4, "ωB97M-V in C-PCM": 180.4}, {"member": "HO₂⁻, as an oxidant", "note": "Oxidation in one step.", "ωB97M-V": 153.3, "PBE0-D3(BJ)": 126.6, "r²SCAN-D4": 94.8, "LC-ωPBE-D3(BJ)": 178.6, "ωB97M-V in C-PCM": 165.3}, {"member": "peracetic acid, as an oxidant", "note": "Oxidation in one step. Its record lists a doubt.", "ωB97M-V": 130.2, "PBE0-D3(BJ)": 100.4, "r²SCAN-D4": 68.3, "LC-ωPBE-D3(BJ)": 149.3, "ωB97M-V in C-PCM": 145.7}, {"member": "H₂O₂ with HF, as an oxidant", "note": "Oxidation in one step. Its zero leaves out the coming together of HF and H₂O₂ from a dilute bath, whose free energy is +10 kJ/mol by ωB97M-V at 1 mol/L, from three waters round each. Its record lists a doubt.", "ωB97M-V": 152.0, "PBE0-D3(BJ)": 120.0, "r²SCAN-D4": 84.4, "LC-ωPBE-D3(BJ)": 170.9, "ωB97M-V in C-PCM": 167.0}, {"member": "H₂O₂ with F⁻, as an oxidant", "note": "Oxidation in one step. Its zero leaves out the coming together of F⁻ and H₂O₂ from a dilute bath, whose free energy is −6 kJ/mol by ωB97M-V at 1 mol/L, from three waters round each. Its record lists a doubt.", "ωB97M-V": 184.5, "PBE0-D3(BJ)": 149.5, "r²SCAN-D4": 108.9, "LC-ωPBE-D3(BJ)": 211.7, "ωB97M-V in C-PCM": 187.7}, {"member": "H₂O₂ with NH₃, as an oxidant", "note": "Oxidation in one step. Its zero leaves out the coming together of NH₃ and H₂O₂ from a dilute bath, whose free energy is +3 kJ/mol by ωB97M-V at 1 mol/L, from three waters round each. Its record lists a doubt.", "ωB97M-V": 160.1, "PBE0-D3(BJ)": 131.4, "r²SCAN-D4": 96.2, "LC-ωPBE-D3(BJ)": 181.0, "ωB97M-V in C-PCM": 179.0}, {"member": "H₂O₂ with HCl, as an oxidant", "note": "Oxidation in one step. Its zero leaves out the coming together of Cl⁻, H₃O⁺ and H₂O₂ from a dilute bath, whose free energy is +42 kJ/mol by ωB97M-V at 1 mol/L, from three waters round each. Its record lists a doubt.", "ωB97M-V": 129.3, "PBE0-D3(BJ)": 106.3, "r²SCAN-D4": 75.7, "LC-ωPBE-D3(BJ)": 149.3, "ωB97M-V in C-PCM": 136.5}, {"member": "peracetic acid with HF, as an oxidant", "note": "Oxidation in one step. Its zero leaves out the coming together of C₂H₄O₃ and HF from a dilute bath, whose free energy is +7 kJ/mol by ωB97M-V at 1 mol/L, from three waters round each. Its record lists a doubt.", "ωB97M-V": 131.2, "PBE0-D3(BJ)": 100.4, "r²SCAN-D4": 69.5, "LC-ωPBE-D3(BJ)": 147.9, "ωB97M-V in C-PCM": 143.5}, {"member": "H₂SO₅, as an oxidant", "note": "Oxidation in one step. Its zero leaves out the coming together of HSO₅⁻ and H₃O⁺ from a dilute bath, whose free energy is +20 kJ/mol by ωB97M-V at 1 mol/L, from three waters round each. Its record lists a doubt.", "ωB97M-V": 125.2, "PBE0-D3(BJ)": 90.7, "r²SCAN-D4": 61.7, "LC-ωPBE-D3(BJ)": 138.6, "ωB97M-V in C-PCM": 154.4}, {"member": "ClO⁻, as an oxidant", "note": "Oxidation in one step. Its record lists a doubt.", "ωB97M-V": 133.8, "PBE0-D3(BJ)": 105.7, "r²SCAN-D4": 79.1, "LC-ωPBE-D3(BJ)": 158.6, "ωB97M-V in C-PCM": 141.3}], "agreement": {"margin": 4.0, "all methods": {"on_each_member's_sign": {"agree": 23, "disagree": 0}, "on_each_pair's_order": {"agree": 111, "disagree": 101, "too_close_to_tell": 41}}, "PBE0-D3(BJ) against ωB97M-V": {"on_each_member's_sign": {"agree": 23, "disagree": 0}, "on_each_pair's_order": {"agree": 172, "disagree": 33, "too_close_to_tell": 48}, "mean_difference": -15.9, "mean_absolute_difference_as_percent_of_the_mean_size": 11.5, "mean_absolute_difference_in_changes_between_members_as_percent_of_their_mean_size": 69.4}, "r²SCAN-D4 against ωB97M-V": {"on_each_member's_sign": {"agree": 23, "disagree": 0}, "on_each_pair's_order": {"agree": 150, "disagree": 63, "too_close_to_tell": 40}, "mean_difference": -34.3, "mean_absolute_difference_as_percent_of_the_mean_size": 24.0, "mean_absolute_difference_in_changes_between_members_as_percent_of_their_mean_size": 134.0}, "LC-ωPBE-D3(BJ) against ωB97M-V": {"on_each_member's_sign": {"agree": 23, "disagree": 0}, "on_each_pair's_order": {"agree": 193, "disagree": 10, "too_close_to_tell": 50}, "mean_difference": 11.3, "mean_absolute_difference_as_percent_of_the_mean_size": 7.9, "mean_absolute_difference_in_changes_between_members_as_percent_of_their_mean_size": 46.6}, "ωB97M-V in C-PCM against ωB97M-V": {"on_each_member's_sign": {"agree": 23, "disagree": 0}, "on_each_pair's_order": {"agree": 204, "disagree": 11, "too_close_to_tell": 38}, "mean_difference": 9.36, "mean_absolute_difference_as_percent_of_the_mean_size": 6.6, "mean_absolute_difference_in_changes_between_members_as_percent_of_their_mean_size": 33.7}, "CCSD(T) against ωB97M-V": {"on_each_member's_sign": {"agree": 3, "disagree": 0}, "on_each_pair's_order": {"agree": 3, "disagree": 0}, "mean_difference": 17.5, "mean_absolute_difference_as_percent_of_the_mean_size": 11.8, "mean_absolute_difference_in_changes_between_members_as_percent_of_their_mean_size": 15.2}}}, {"quantity": "the path's highest free energy above the separate reactants at 25 °C, in kJ/mol", "methods_and_checks": ["Each cluster is a free molecule, whose name gives the bond that breaks after a dash, or as atoms 1 and 2 of its SMILES, and one step's rate isn't a film's etch rate. The functionals' values are def2-TZVPD single points by PySCF 2.15.1, in SMD water unless another continuum is named, on B3LYP-D4's structures, which a learned potential proposed, and with B3LYP-D4's vibrations. Any CCSD(T) is Psi4 1.11's DLPNO, with MP2's correction to the basis limit and ωB97M-V's solvation. The separate reactants are the cluster alone, and the etchant with its waters, each at 1 mol/L but for water, which is pure. Every method's barrier is along the path whose top is the lowest found by ωB97M-V, though it may start from a minimum beside that path, and every method's highest free energy is on that same path, which needn't be the lowest by the other methods. These calculations missed their check against measurements. ωB97M-V's barriers are 13 kJ/mol (17%) off on average for molecules in water, and order 49 of 53 clearly different pairs rightly, but its differences are about as far off as the measured ones are large. Against films' etch rates it's 27 kJ/mol (30%) off for Si, Ge and their compounds, and 44 (54%) too low for metals' oxides. It orders only 24 of 35 clear pairs of films rightly, and wrongly makes nitride faster than silica in dilute HF, and Ge slower than Si in H₂O₂.", {"for": ["OH⁻", "H₃O⁺ (hydrolysis)", "water, helped by H₃PO₄", "water, helped by NH₃", "OH⁻ with N(CH₃)₄⁺"], "about": "Water's own path also runs in such a bath, so a barrier above water's doesn't mean that this etchant slows the step."}, {"for": ["HF with H₃O⁺", "F⁻ with NH₄⁺", "HF₂⁻ with NH₄⁺", "OH⁻ with N(CH₃)₄⁺", "H₂O₂ with HF, as an oxidant", "H₂O₂ with F⁻, as an oxidant", "H₂O₂ with NH₃, as an oxidant", "H₂O₂ with HCl, as an oxidant", "peracetic acid with HF, as an oxidant", "H₂SO₅, as an oxidant"], "about": "The etchant's parts start together, and the cost of bringing them together from a dilute bath is left out."}, {"for": ["H₂O₂, as an oxidant", "HO₂⁻, as an oxidant", "peracetic acid, as an oxidant", "H₂O₂ with HF, as an oxidant", "H₂O₂ with F⁻, as an oxidant", "H₂O₂ with NH₃, as an oxidant", "H₂O₂ with HCl, as an oxidant", "peracetic acid with HF, as an oxidant", "H₂SO₅, as an oxidant"], "about": "In our oxidations by peroxides, ωB97M-V is on average 14 kJ/mol (about 12% of the barrier) above CCSD(T) at 100 highest saddles whose O–O is over 1.7 Å, by up to 49, but on average level with it at 292 shorter ones. So a barrier with a long O–O is probably too high, and its choice between two mechanisms with unlike O–O lengths is unreliable."}, {"for": ["H₂O₂, as an oxidant", "HO₂⁻, as an oxidant", "peracetic acid, as an oxidant", "H₂O₂ with HF, as an oxidant", "H₂O₂ with F⁻, as an oxidant", "H₂O₂ with NH₃, as an oxidant", "H₂O₂ with HCl, as an oxidant", "peracetic acid with HF, as an oxidant", "H₂SO₅, as an oxidant", "ClO⁻, as an oxidant"], "about": "The products' complex is the lowest oxidised form that was found, which may lie further steps beyond the last saddle."}, {"for": ["ClO⁻, as an oxidant"], "about": "The search sought only the transfer of the oxidant's O, and not of its Cl, which may be much faster."}], "members": [{"member": "water", "ωB97M-V": 189.3, "PBE0-D3(BJ)": 177.7, "r²SCAN-D4": 167.7, "LC-ωPBE-D3(BJ)": 189.8, "ωB97M-V in C-PCM": 200.4}, {"member": "OH⁻", "ωB97M-V": 124.3, "PBE0-D3(BJ)": 130.5, "r²SCAN-D4": 126.9, "LC-ωPBE-D3(BJ)": 132.3, "CCSD(T)": 138.6, "ωB97M-V in C-PCM": 121.9}, {"member": "H₃O⁺ (hydrolysis)", "ωB97M-V": 144.1, "PBE0-D3(BJ)": 140.2, "r²SCAN-D4": 132.7, "LC-ωPBE-D3(BJ)": 149.3, "ωB97M-V in C-PCM": 151.0}, {"member": "HF", "ωB97M-V": 145.2, "PBE0-D3(BJ)": 140.4, "r²SCAN-D4": 128.8, "LC-ωPBE-D3(BJ)": 147.2, "CCSD(T)": 167.3, "ωB97M-V in C-PCM": 154.5}, {"member": "F⁻", "ωB97M-V": 175.7, "PBE0-D3(BJ)": 166.9, "r²SCAN-D4": 157.3, "LC-ωPBE-D3(BJ)": 180.3, "CCSD(T)": 191.7, "ωB97M-V in C-PCM": 174.5}, {"member": "HF₂⁻", "ωB97M-V": 142.1, "PBE0-D3(BJ)": 137.4, "r²SCAN-D4": 126.2, "LC-ωPBE-D3(BJ)": 148.3, "ωB97M-V in C-PCM": 142.0}, {"member": "HF with H₃O⁺", "ωB97M-V": 134.5, "PBE0-D3(BJ)": 130.0, "r²SCAN-D4": 121.7, "LC-ωPBE-D3(BJ)": 137.9, "ωB97M-V in C-PCM": 146.6}, {"member": "F⁻ with NH₄⁺", "ωB97M-V": 158.4, "PBE0-D3(BJ)": 150.7, "r²SCAN-D4": 142.5, "LC-ωPBE-D3(BJ)": 166.3, "ωB97M-V in C-PCM": 159.2}, {"member": "HF₂⁻ with NH₄⁺", "ωB97M-V": 127.0, "PBE0-D3(BJ)": 123.6, "r²SCAN-D4": 114.5, "LC-ωPBE-D3(BJ)": 131.0, "ωB97M-V in C-PCM": 135.2}, {"member": "water, helped by H₃PO₄", "ωB97M-V": 155.5, "PBE0-D3(BJ)": 146.7, "r²SCAN-D4": 139.6, "LC-ωPBE-D3(BJ)": 155.0, "ωB97M-V in C-PCM": 170.5}, {"member": "water, helped by NH₃", "ωB97M-V": 149.9, "PBE0-D3(BJ)": 138.4, "r²SCAN-D4": 131.1, "LC-ωPBE-D3(BJ)": 147.4, "ωB97M-V in C-PCM": 159.4}, {"member": "OH⁻ with N(CH₃)₄⁺", "ωB97M-V": 111.0, "PBE0-D3(BJ)": 113.5, "r²SCAN-D4": 117.2, "LC-ωPBE-D3(BJ)": 114.5, "ωB97M-V in C-PCM": 118.4}, {"member": "NH₂O⁻", "ωB97M-V": 127.9, "PBE0-D3(BJ)": 129.4, "r²SCAN-D4": 127.5, "LC-ωPBE-D3(BJ)": 135.5, "ωB97M-V in C-PCM": 133.6}, {"member": "H₂O₂, as an oxidant", "ωB97M-V": 168.2, "PBE0-D3(BJ)": 131.0, "r²SCAN-D4": 92.3, "LC-ωPBE-D3(BJ)": 191.4, "ωB97M-V in C-PCM": 180.4}, {"member": "HO₂⁻, as an oxidant", "ωB97M-V": 153.3, "PBE0-D3(BJ)": 126.6, "r²SCAN-D4": 94.8, "LC-ωPBE-D3(BJ)": 178.6, "ωB97M-V in C-PCM": 165.3}, {"member": "peracetic acid, as an oxidant", "ωB97M-V": 130.2, "PBE0-D3(BJ)": 100.4, "r²SCAN-D4": 68.3, "LC-ωPBE-D3(BJ)": 149.3, "ωB97M-V in C-PCM": 145.7}, {"member": "H₂O₂ with HF, as an oxidant", "ωB97M-V": 152.0, "PBE0-D3(BJ)": 120.0, "r²SCAN-D4": 84.4, "LC-ωPBE-D3(BJ)": 170.9, "ωB97M-V in C-PCM": 167.0}, {"member": "H₂O₂ with F⁻, as an oxidant", "ωB97M-V": 184.5, "PBE0-D3(BJ)": 149.5, "r²SCAN-D4": 108.9, "LC-ωPBE-D3(BJ)": 211.7, "ωB97M-V in C-PCM": 187.7}, {"member": "H₂O₂ with NH₃, as an oxidant", "ωB97M-V": 160.1, "PBE0-D3(BJ)": 131.4, "r²SCAN-D4": 96.2, "LC-ωPBE-D3(BJ)": 181.0, "ωB97M-V in C-PCM": 179.0}, {"member": "H₂O₂ with HCl, as an oxidant", "ωB97M-V": 129.3, "PBE0-D3(BJ)": 106.3, "r²SCAN-D4": 75.7, "LC-ωPBE-D3(BJ)": 149.3, "ωB97M-V in C-PCM": 136.5}, {"member": "peracetic acid with HF, as an oxidant", "ωB97M-V": 131.2, "PBE0-D3(BJ)": 100.4, "r²SCAN-D4": 69.5, "LC-ωPBE-D3(BJ)": 147.9, "ωB97M-V in C-PCM": 143.5}, {"member": "H₂SO₅, as an oxidant", "ωB97M-V": 125.2, "PBE0-D3(BJ)": 90.7, "r²SCAN-D4": 61.7, "LC-ωPBE-D3(BJ)": 138.6, "ωB97M-V in C-PCM": 154.4}, {"member": "ClO⁻, as an oxidant", "ωB97M-V": 133.8, "PBE0-D3(BJ)": 105.7, "r²SCAN-D4": 79.1, "LC-ωPBE-D3(BJ)": 158.6, "ωB97M-V in C-PCM": 141.3}], "agreement": {"margin": 4.0, "all methods": {"on_each_member's_sign": {"agree": 23, "disagree": 0}, "on_each_pair's_order": {"agree": 111, "disagree": 101, "too_close_to_tell": 41}}, "PBE0-D3(BJ) against ωB97M-V": {"on_each_member's_sign": {"agree": 23, "disagree": 0}, "on_each_pair's_order": {"agree": 172, "disagree": 33, "too_close_to_tell": 48}, "mean_difference": -15.9, "mean_absolute_difference_as_percent_of_the_mean_size": 11.5, "mean_absolute_difference_in_changes_between_members_as_percent_of_their_mean_size": 69.4}, "r²SCAN-D4 against ωB97M-V": {"on_each_member's_sign": {"agree": 23, "disagree": 0}, "on_each_pair's_order": {"agree": 150, "disagree": 63, "too_close_to_tell": 40}, "mean_difference": -34.3, "mean_absolute_difference_as_percent_of_the_mean_size": 24.0, "mean_absolute_difference_in_changes_between_members_as_percent_of_their_mean_size": 134.0}, "LC-ωPBE-D3(BJ) against ωB97M-V": {"on_each_member's_sign": {"agree": 23, "disagree": 0}, "on_each_pair's_order": {"agree": 193, "disagree": 10, "too_close_to_tell": 50}, "mean_difference": 11.3, "mean_absolute_difference_as_percent_of_the_mean_size": 7.9, "mean_absolute_difference_in_changes_between_members_as_percent_of_their_mean_size": 46.6}, "ωB97M-V in C-PCM against ωB97M-V": {"on_each_member's_sign": {"agree": 23, "disagree": 0}, "on_each_pair's_order": {"agree": 204, "disagree": 11, "too_close_to_tell": 38}, "mean_difference": 9.36, "mean_absolute_difference_as_percent_of_the_mean_size": 6.6, "mean_absolute_difference_in_changes_between_members_as_percent_of_their_mean_size": 33.7}, "CCSD(T) against ωB97M-V": {"on_each_member's_sign": {"agree": 3, "disagree": 0}, "on_each_pair's_order": {"agree": 3, "disagree": 0}, "mean_difference": 17.5, "mean_absolute_difference_as_percent_of_the_mean_size": 11.8, "mean_absolute_difference_in_changes_between_members_as_percent_of_their_mean_size": 15.2}}}, {"quantity": "the free energy of the whole reaction with the neutral reagent, between separate molecules with no explicit water at 25 °C, in kJ/mol", "methods_and_checks": ["Each cluster is a free molecule, whose name gives the bond that breaks after a dash, or as atoms 1 and 2 of its SMILES, and one step's rate isn't a film's etch rate. The functionals' values are def2-TZVPD single points by PySCF 2.15.1, in SMD water unless another continuum is named, on B3LYP-D4's structures, which a learned potential proposed, and with B3LYP-D4's vibrations. Any CCSD(T) is Psi4 1.11's DLPNO, with MP2's correction to the basis limit and ωB97M-V's solvation. The separate reactants are the cluster alone, and the etchant with its waters, each at 1 mol/L but for water, which is pure.", "Against eight measured equilibria, ωB97M-V's net reactions are 28 kJ/mol (109%) too favourable for the four in which HF replaces a borate's OH, and 6 (47%) off on average for the rest.", {"for": ["HF"], "about": "Against the NBS tables (Wagman et al., J. Phys. Chem. Ref. Data 11, Suppl. 2, 1982), ωB97M-V in SMD hydrates a lone HF 14 kJ/mol (43%) too weakly, and a water 4 kJ/mol (16%) too strongly, which by itself makes the side with HF too high."}], "members": [{"member": "water", "ωB97M-V": 4.1, "PBE0-D3(BJ)": 9.6, "r²SCAN-D4": -0.1, "LC-ωPBE-D3(BJ)": 8.1, "CCSD(T)": 7.4, "ωB97M-V in C-PCM": 2.5}, {"member": "HF", "ωB97M-V": -30.1, "PBE0-D3(BJ)": -21.7, "r²SCAN-D4": -34.0, "LC-ωPBE-D3(BJ)": -25.3, "CCSD(T)": -22.3, "ωB97M-V in C-PCM": -27.6}, {"member": "H₂O₂, as an oxidant", "ωB97M-V": -353.4, "PBE0-D3(BJ)": -348.7, "r²SCAN-D4": -349.3, "LC-ωPBE-D3(BJ)": -354.0, "CCSD(T)": -363.0, "ωB97M-V in C-PCM": -345.1}, {"member": "peracetic acid, as an oxidant", "ωB97M-V": -356.8, "PBE0-D3(BJ)": -349.7, "r²SCAN-D4": -343.2, "LC-ωPBE-D3(BJ)": -358.4, "CCSD(T)": -363.6, "ωB97M-V in C-PCM": -346.5}, {"member": "H₂SO₅, as an oxidant", "ωB97M-V": -375.6, "PBE0-D3(BJ)": -370.7, "r²SCAN-D4": -363.9, "LC-ωPBE-D3(BJ)": -379.7, "CCSD(T)": -382.8, "ωB97M-V in C-PCM": -366.4}], "agreement": {"margin": 4.0, "all methods": {"on_each_member's_sign": {"agree": 4, "disagree": 0, "too_close_to_tell": 1}, "on_each_pair's_order": {"agree": 9, "disagree": 1}}, "PBE0-D3(BJ) against ωB97M-V": {"on_each_member's_sign": {"agree": 5, "disagree": 0}, "on_each_pair's_order": {"agree": 9, "disagree": 0, "too_close_to_tell": 1}, "mean_difference": 6.12, "mean_absolute_difference_as_percent_of_the_mean_size": 2.7, "mean_absolute_difference_in_changes_between_members_as_percent_of_their_mean_size": 0.9}, "r²SCAN-D4 against ωB97M-V": {"on_each_member's_sign": {"agree": 4, "disagree": 0, "too_close_to_tell": 1}, "on_each_pair's_order": {"agree": 9, "disagree": 0, "too_close_to_tell": 1}, "mean_difference": 4.26, "mean_absolute_difference_as_percent_of_the_mean_size": 3.3, "mean_absolute_difference_in_changes_between_members_as_percent_of_their_mean_size": 4.7}, "LC-ωPBE-D3(BJ) against ωB97M-V": {"on_each_member's_sign": {"agree": 5, "disagree": 0}, "on_each_pair's_order": {"agree": 9, "disagree": 0, "too_close_to_tell": 1}, "mean_difference": 0.5, "mean_absolute_difference_as_percent_of_the_mean_size": 1.3, "mean_absolute_difference_in_changes_between_members_as_percent_of_their_mean_size": 2.2}, "CCSD(T) against ωB97M-V": {"on_each_member's_sign": {"agree": 5, "disagree": 0}, "on_each_pair's_order": {"agree": 9, "disagree": 0, "too_close_to_tell": 1}, "mean_difference": -2.5, "mean_absolute_difference_as_percent_of_the_mean_size": 3.1, "mean_absolute_difference_in_changes_between_members_as_percent_of_their_mean_size": 4.2}, "ωB97M-V in C-PCM against ωB97M-V": {"on_each_member's_sign": {"agree": 4, "disagree": 0, "too_close_to_tell": 1}, "on_each_pair's_order": {"agree": 9, "disagree": 0, "too_close_to_tell": 1}, "mean_difference": 5.74, "mean_absolute_difference_as_percent_of_the_mean_size": 2.8, "mean_absolute_difference_in_changes_between_members_as_percent_of_their_mean_size": 2.8}}}]}